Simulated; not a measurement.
{"formula": "Ba4Nb2TeO12", "space_group": "R3m", "property": "relaxed structure and formation energy", "method": {"name": "r²SCAN", "program": "dft", "known_error": "On oxides and halides in our tests, it missed measured formation enthalpies by 0.07 eV per atom and volumes by 1% on average. Its competing phases and elements may have used one too. Put on one zero, their energies agreed within 0.13 meV per atom in nine of ten, but about one magnetic run in fifty ended in another state."}, "notes": ["A learned potential took the relaxation's first steps, and DFT finished it. No distortion of lower symmetry was looked for, except any that an order of spins or orbitals brings, so the crystal may be unstable against one.", "The values with spin–orbit coupling rest on a further run, with no atom moved. All the others leave it out.", "The hull is built from a list of measured and predicted phases of these elements, in the same method. Most of those were relaxed by a learned potential and then loosely by DFT, which in a few left the potential's cell as it was.", "In our tests the cohesive energies of 22 transition metals missed by 0.4 eV per atom on average, and a compound carries its elements' errors in proportion.", "A label such as Ba1 counts that element's sites, in the structure's order.", "The formation energy is relative to bcc Ba, bcc Nb, trigonal Te and O₂ molecules.", "Our list of phases has no other structure of this formula, so none was compared.", "In a wide-gap oxide of Ti, V, Nb, Ta, Mo or W, the gap in r²SCAN is typically 0 to 15% below the measured edge of absorption, by our tests."], "values": {"formation_energy_eV_per_atom": -2.821, "energy_above_hull_meV_per_atom": 1, "cohesive_energy_eV_per_atom": 5.84, "band_gap_eV": 3.38, "gap_is_direct": false, "least_direct_gap_eV": 3.4, "density_g_per_cm3": 6.37, "volume_Å3_per_atom": 14.48, "magnetic_order": "none", "formation_energy_with_spin_orbit_eV_per_atom": -2.817, "band_gap_with_spin_orbit_eV": 3.36, "least_direct_gap_with_spin_orbit_eV": 3.38, "dimensions_of_bonding": 3, "is_polar": true, "nearest_neighbours_Å": {"Nb–O": 1.83, "Te–O": 1.88, "Ba–O": 2.7}, "neighbours": {"Ba1 and Ba4": "12 O at 2.70 to 2.96 Å [BaO₁₂ cuboctahedron]", "Ba2": "12 O (3 at 2.73, 6 at 2.96 and 3 at 3.34 Å) [BaO₁₂ anticuboctahedron]", "Ba3": "12 O (3 at 2.82, 6 at 2.93 and 3 at 3.15 Å) [BaO₁₂ anticuboctahedron]", "Nb1": "6 O (3 at 1.90 and 3 at 2.14 Å) [NbO₆ octahedron, uneven bonds, angles 88 to 95°]", "Nb2": "6 O (3 at 1.83 and 3 at 2.28 Å) [NbO₆ octahedron, uneven bonds, angles 81 to 102°]", "Te": "6 O (3 at 1.88 and 3 at 2.03 Å) [TeO₆ octahedron, angles 87 to 96°]", "O1": "1 Te at 1.88 Å and 4 Ba (1 at 2.71, 1 at 2.73 and 2 at 2.93 Å)", "O2": "1 Nb at 1.83 Å and 4 Ba (1 at 2.70, 1 at 2.82 and 2 at 2.96 Å)", "O3": "2 Nb at 1.90 and 2.28 Å (170° apart) and 4 Ba (3 at 2.91 and 1 at 3.34 Å)", "O4": "1 Te at 2.03 Å, 1 Nb at 2.14 Å (Te–O–Nb 179°) and 4 Ba (2 at 2.90, 1 at 2.96 and 1 at 3.15 Å)"}, "shortest_distances_of_other_pairs_Å": {"Ba–Nb": 3.56, "Ba–Ba": 3.73}, "lowest_mixture_of_other_formulas": [{"formula": "Ba5Nb4O15", "space_group": "P-3m1", "share_of_atoms": 0.632, "formation_energy_eV_per_atom": -3.21, "structure_is_from": "the Materials Project"}, {"formula": "Ba3Te2O9", "space_group": "P6_3/mmc", "share_of_atoms": 0.368, "formation_energy_eV_per_atom": -2.157, "structure_is_from": "the Materials Project"}], "energy_above_that_mixture_meV_per_atom": 1}, "structure": {"cell": {"a": 5.793, "c": 28.393}, "sites": [["Ba", "3a", 0, 0, 0], ["Ba", "3a", 0, 0, 0.1478], ["Ba", "3a", 0, 0, 0.4228], ["Ba", "3a", 0, 0, 0.576], ["Nb", "3a", 0, 0, 0.2854], ["Nb", "3a", 0, 0, 0.8642], ["Te", "3a", 0, 0, 0.7063], ["O", "9b", 0.161, 0.839, 0.7402], ["O", "9b", 0.1695, 0.8305, 0.5023], ["O", "9b", 0.1711, 0.8289, 0.9172], ["O", "9b", 0.1721, 0.8279, 0.3299]], "relaxed_in": "r²SCAN", "before_relaxation": {"source": "a guess, made by putting other elements into another crystal's structure, and relaxing or resizing it with learned potentials", "space_group": "R3m", "cell": {"a": 5.797, "c": 28.383}, "sites": [["Ba", "3a", 0, 0, 0], ["Ba", "3a", 0, 0, 0.148], ["Ba", "3a", 0, 0, 0.4221], ["Ba", "3a", 0, 0, 0.5755], ["Nb", "3a", 0, 0, 0.2853], ["Nb", "3a", 0, 0, 0.8639], ["Te", "3a", 0, 0, 0.7064], ["O", "9b", 0.1619, 0.8381, 0.7402], ["O", "9b", 0.1695, 0.8305, 0.502], ["O", "9b", 0.1714, 0.8286, 0.917], ["O", "9b", 0.1717, 0.8283, 0.3298]]}}, "notes_on_the_results": {"notes": ["Through its 12 O, each Ba shares faces with 7 Ba, 1 to 6 Nb and 0 to 3 Te, and corners with 9 Ba, 0 to 3 Nb and 0 to 3 Te. Through its 6 O, Nb1 shares faces with 8 Ba, and corners with 3 Nb (Nb–O–Nb 170°) and 3 Te. Through its 6 O, Nb2 shares faces with 7 Ba, and corners with 3 Ba and 3 Nb (Nb–O–Nb 170°). Through its 6 O, Te shares faces with 7 Ba, and corners with 3 Ba and 3 Nb.", "The relaxed crystal is itself among the listed phases, one built by analogy with a form of Ba₄Nb₂WO₁₂.", "No moments survive from a start with parallel spins.", "The band gap is indirect, from Γ to the zone-boundary point k = (0, 0, 1.5). The least direct gap lies at the zone-boundary point k = (0, 0, 1.5). Here k is in the reciprocal axes of the conventional cell."]}, "run_times": {"relaxation_and_ground_state": ["The learned potential PET-MAD, first guess at the structure, which DFT may not use (19 atoms): 12 s on 4 vCPUs (Intel Xeon).", "r²SCAN single point, 3 runs (19 atoms): from 14 s (25 k-points) to 28 s (196 k-points) on 4 vCPUs (AMD EPYC), summing to 65 s.", "r²SCAN relaxation (19 atoms, 32 k-points, 6 steps): 26 s on 4 vCPUs (AMD EPYC).", "r²SCAN single point with band energies, 2 runs (19 atoms, 32 k-points): 22 s (bands at 6 k-points) and 25 s (bands at 39 k-points) on 4 vCPUs (AMD EPYC).", "r²SCAN+SOC single point with band energies (19 atoms, 25 k-points, bands at 9 k-points): 14 s on 16 vCPUs (AMD EPYC).", "Together these used 14 vCPU-minutes."]}}